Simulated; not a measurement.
{"material": "YIn₃ on CdZnTe₂(001)", "family": "metallic compounds on III–V and II–VI semiconductors", "design": {"semiconductor": "CdZnTe2", "face": "(001)", "contact": "YIn3"}, "name": "YIn₃ on CdZnTe₂(001)", "semiconductor": "CdZnTe2", "semiconductor_face": "(001)", "contact": "YIn3", "contact_structure": "relaxed from COD 1539399", "contact_space_group": "Pm-3m", "spin": "none, so any magnetic order is left out", "terminating_element": null, "segregated_element": null, "method": "Periodic cells of alternating semiconductor and contact, each with two interfaces and its own orientation of the contact, which takes the strain. The learned potential PET-MAD chose each cell's endings and arrangement. Our DFT code then relaxed all but the semiconductor's middle in r²SCAN (with that build's own PAW datasets, at 480 eV). That build's own runs of the bulk crystals set its energies and levels against tables of the crystals' lattices, energies of formation and HSE06 band edges. Those tables and the comparison with measurements were made beforehand, with older builds of our DFT code. A barrier joins r²SCAN's Fermi level to the bulk's HSE06 band edges through the electrostatic potential in that middle, with spin–orbit coupling in the valence edge. It and the interface energy are means of the cell's two interfaces. The interface energy is against the bulk semiconductor and the strained contact, whose strain energy is the learned potential's, at the chemical potentials given, which are in the middle of any range that is left free, and against the pure element for any added atoms. That with no reservoir has each cell at the potentials that favour it least, of those that the two crystals allow with the difference between the two mixed elements held as given. A relaxation has settled once its forces are under 0.12 eV/Å and the next step promises under 0.03 eV, or once they are under 0.35 eV/Å and two steps have gained under 0.03 eV.", "check_against_measurements": {"summary": "This method failed its comparison with measurements on such contacts. Against 47 published barriers of cleanly laid contacts on III–V crystals, nearly all pure metals and two on an antimony-covered face, it was 0.30 eV off (root mean square), and 0.19 eV too low on average. The difference between two contacts on one crystal was 0.22 eV off, which is worse than the 0.17 eV of predicting none, though the difference between two semiconductors under one metal did beat that. These compounds, the ordered alloys and interface energies are unchecked. So these values are this method's, and aren't known to be a real contact's.", "properties": {}}, "notes": ["every interface is clean and at 0 K; the search lets the outer 3 to 4 Å of each crystal mix, which for a reactive metal can take up most or all of the contact, as that may be only 11 Å thick", "the search is short and can miss the lowest arrangement, and the barriers have no image lowering or band bending", "the k-mesh is shifted to leave out the zone's centre, so states at a band's very edge aren't sampled; a negative barrier means that the Fermi level lies in the band, and its size is rough", "VASP supplied the band edges' small steps from the k-mesh to the true extrema, and the spin–orbit shift", "the two mixed elements' chemical potentials differ as the energies of formation of CdTe and ZnTe do, or as nearly as the contact allows", "CdZnTe₂ is an ordered crystal, which stands for the alloy with equal parts", "a parent compound's calculated gap is 0.2 to 0.4 eV too narrow, so this crystal's is probably narrower than the real alloy's", "the comparison with measurements above has no II–VI crystal; in a separate one, electron barriers on ZnS, ZnTe and CdTe were nearly 0.4 eV too low"], "caution": "Some of these results are doubtful; see the notes after them.", "electron_barrier_eV": -0.0, "hole_barrier_eV": 1.48, "hse06_band_gap_eV": 1.48, "interface_energy_J_per_m2": null, "interface_energy_with_no_reservoir_J_per_m2": null, "values_are": "means over the cells", "cells_without_a_result": 0, "barrier_standard_error_eV": 0.17, "barrier_standard_error_is": "from the difference between a cell's two interfaces", "chemical_potentials_against_the_elements_eV": {"Cd": -0.56, "Zn": -0.56, "Te": -0.56, "Y": -1.08, "In": -0.36}, "cells": [{"contact_face": "(100)", "contact_strains_percent": [-3.2, -3.2], "area_angstrom2": 39.9, "formula": "Cd8In17Te18Y9Zn8", "electron_barrier_eV": -0.0, "hole_barrier_eV": 1.48, "interface_energy_J_per_m2": null, "rough_electron_barriers_at_the_semiconductors_upper_and_lower_faces_from_the_field_in_its_middle_eV": [-0.17, 0.17], "k_mesh": [4, 4, 1], "largest_force_eV_per_angstrom": 0.111, "relaxation_settled": true, "thickest_mixed_layer_angstrom": 3.6, "contact_atoms": 26, "contact_atoms_over_3.6_angstrom_from_the_semiconductors": 16, "structure_from_the_learned_potential": {"lattice_angstrom": [[4.468, 4.468, 0.0], [-4.468, 4.468, 0.0], [0.843, -2.241, 43.143]], "species": ["In", "In", "In", "In", "Cd", "In", "Y", "Y", "Te", "Te", "Y", "Cd", "Te", "Te", "Zn", "Zn", "Te", "Te", "Cd", "Cd", "Te", "Te", "Zn", "Zn", "Te", "Te", "Cd", "Cd", "Te", "Te", "Zn", "Zn", "Te", "Te", "Cd", "Cd", "Te", "Te", "Zn", "Zn", "Te", "Te", "Y", "Y", "In", "In", "In", "In", "Y", "Y", "In", "In", "In", "In", "In", "In", "Y", "Y", "In", "In"], "cartesian_positions_angstrom": [[-0.844, 2.24, -17.296], [-0.84, 6.708, -17.289], [-3.075, 4.548, -17.265], [1.394, 4.399, -17.262], [1.385, 6.71, -15.294], [1.459, 2.243, -14.972], [-0.847, 4.439, -14.862], [3.624, 4.514, -14.857], [1.292, 4.776, -12.571], [-3.173, 4.158, -12.567], [-1.909, 6.701, -11.713], [-2.252, 2.234, -10.634], [0.234, 2.233, -9.445], [-0.186, 6.703, -9.187], [0.007, 0.07, -7.82], [0.007, 4.399, -7.822], [2.234, 4.468, -6.376], [-2.234, 4.468, -6.376], [2.234, 2.234, -4.653], [2.234, 6.702, -4.653], [0.0, 6.702, -2.929], [0.0, 2.234, -2.929], [0.0, 0.0, -1.464], [0.0, 4.468, -1.464], [2.234, 4.468, -0.0], [-2.234, 4.468, -0.0], [2.234, 2.234, 1.724], [2.234, 6.702, 1.724], [0.0, 6.702, 3.447], [0.0, 2.234, 3.447], [0.0, 0.0, 4.912], [0.0, 4.468, 4.912], [2.234, 4.468, 6.376], [-2.234, 4.468, 6.376], [2.24, 2.235, 8.056], [2.24, 6.702, 8.056], [0.005, 2.218, 9.825], [0.004, 6.685, 9.826], [0.012, 4.452, 11.246], [0.012, 8.919, 11.246], [2.241, 4.461, 12.859], [-2.226, 4.461, 12.858], [0.004, 6.697, 14.008], [0.004, 2.23, 14.008], [0.007, 4.465, 16.3], [-4.462, 4.464, 16.3], [-2.229, 2.232, 16.319], [-2.229, 6.694, 16.318], [0.011, 6.698, 18.784], [0.011, 2.232, 18.784], [-2.225, 4.467, 18.594], [2.245, 4.467, 18.584], [-4.451, 4.466, 21.098], [0.003, 4.465, 21.101], [-2.224, 2.214, 21.105], [-2.225, 6.715, 21.104], [0.01, 6.704, 23.477], [0.013, 2.231, 23.478], [-2.221, 4.468, 23.446], [2.242, 4.471, 23.489]]}, "structure_relaxed_in_r2scan": {"lattice_angstrom": [[4.468, 4.468, 0.0], [-4.468, 4.468, 0.0], [0.824, -2.238, 43.033]], "species": ["In", "In", "In", "In", "Cd", "In", "Y", "Y", "Te", "Te", "Y", "Cd", "Te", "Te", "Zn", "Zn", "Te", "Te", "Cd", "Cd", "Te", "Te", "Zn", "Zn", "Te", "Te", "Cd", "Cd", "Te", "Te", "Zn", "Zn", "Te", "Te", "Cd", "Cd", "Te", "Te", "Zn", "Zn", "Te", "Te", "Y", "Y", "In", "In", "In", "In", "Y", "Y", "In", "In", "In", "In", "In", "In", "Y", "Y", "In", "In"], "cartesian_positions_angstrom": [[-0.812, 2.238, -17.274], [-0.854, 6.705, -17.292], [-3.061, 4.576, -17.261], [1.407, 4.367, -17.261], [1.391, 6.706, -15.347], [1.436, 2.236, -14.922], [-0.852, 4.444, -14.859], [3.614, 4.498, -14.86], [1.323, 4.795, -12.567], [-3.146, 4.146, -12.567], [-1.88, 6.704, -11.782], [-2.264, 2.236, -10.639], [0.218, 2.234, -9.449], [-0.181, 6.702, -9.169], [0.001, 0.081, -7.845], [0.001, 4.387, -7.845], [2.234, 4.468, -6.376], [-2.234, 4.468, -6.376], [2.234, 2.234, -4.653], [2.234, 6.702, -4.653], [0.0, 6.702, -2.929], [0.0, 2.234, -2.929], [0.0, 0.0, -1.464], [0.0, 4.468, -1.464], [2.234, 4.468, 0.0], [-2.234, 4.468, 0.0], [2.234, 2.234, 1.724], [2.234, 6.702, 1.724], [0.0, 6.702, 3.447], [0.0, 2.234, 3.447], [0.0, 0.0, 4.912], [0.0, 4.468, 4.912], [2.234, 4.468, 6.376], [-2.234, 4.468, 6.376], [2.236, 2.234, 8.107], [2.236, 6.702, 8.107], [0.002, 2.227, 9.839], [0.002, 6.695, 9.839], [0.006, 4.46, 11.302], [0.004, 8.928, 11.304], [2.238, 4.463, 12.843], [-2.23, 4.463, 12.84], [0.002, 6.702, 14.074], [0.002, 2.226, 14.074], [0.01, 4.464, 16.317], [-4.46, 4.464, 16.316], [-2.227, 2.24, 16.379], [-2.227, 6.689, 16.379], [0.016, 6.7, 18.856], [0.016, 2.229, 18.856], [-2.219, 4.465, 18.523], [2.244, 4.465, 18.483], [-4.431, 4.466, 21.049], [-0.002, 4.466, 21.071], [-2.216, 2.179, 21.082], [-2.216, 6.753, 21.082], [0.017, 6.7, 23.432], [0.017, 2.233, 23.432], [-2.224, 4.467, 23.301], [2.254, 4.467, 23.462]]}}], "notes_on_the_results": {"why_null": "Values of interface_energy_J_per_m2 and interface_energy_with_no_reservoir_J_per_m2 that aren't known to be sound are left out.", "notes": ["in cell 1 the two interfaces together are rich in the semiconductor's anions, as the search could choose among a face's endings and add atoms; a real contact with fewer to draw on could have another barrier", "at electron barriers under 0.16 eV the Fermi level is inside r²SCAN's own conduction band, whose electrons may hold the barrier up", "in its cell the two crystals have mixed, so the interface isn't abrupt: the barrier there is that of the mixed layer found, and not of the contact's own crystal and face, and the interface energy includes the heat of that reaction, as far as this thin cell and short search let it go", "the search could add or remove atoms at the chemical potentials given, as if from a reservoir", "along (001) this ordered alloy is a stack of pure planes, and the search tried only three of each face's four endings, so which parent compound's layer meets the contact, and a surplus of up to a plane, may come from that limit or from only a slight preference"]}, "run_times": ["structure search with the learned potential PET-MAD (60 atoms): 353 s on 16 vCPUs (AMD EPYC).", "r²SCAN relaxation of a contact's cell in our DFT code (60 atoms): 36 s on 16 vCPUs (AMD EPYC).", "r²SCAN single point of a contact's cell in our DFT code (60 atoms): 45 s on 16 vCPUs (AMD EPYC).", "r²SCAN single point of the bulk semiconductor in our DFT code (4 atoms): 4 s on 16 vCPUs (AMD EPYC).", "r²SCAN single points of the bulk references in our DFT code, 3 runs (1 to 4 atoms): 5 to 7 s each on 8 vCPUs (AMD EPYC, Intel Xeon).", "r²SCAN single points of the bulk references in our DFT code, 4 runs (2 to 3 atoms): 4 to 6 s each on 16 vCPUs (AMD EPYC)."]}